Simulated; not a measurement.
{"material": "amorphous Nb₀.₇Zr₀.₃O₂.₃₅ on GaN", "family": "amorphous insulators on GaN and silicon carbide", "design": {"channel": "GaN", "host": "Nb", "guest": "Zr", "share": 0.3, "nitrogen": 0}, "what": "one periodic stack of amorphous Nb₀.₇Zr₀.₃O₂.₃₅ and GaN(0001), with two interfaces", "formula": "Ga120Nb22Zr9H18N120O82", "method": "Quenched from the melt with the learned potential PET-MAD, and partly relaxed in r²SCAN with the channel's inner planes held. The barriers use this stack's line-up, HSE06 edges for the channel, and dielectric-dependent PBE0 edges for the vibrating glass. The channel is two mirrored halves, whose backs are capped with hydrogen and face each other across a gap.", "check_against_measurements": {"summary": "Barriers for holes were compared with 18 photoemission values from three groups, mostly of simple oxides on GaN. A change of insulator within one group's values was 0.63 eV off, against 1.03 eV for predicting no change, but among the metal oxides alone it was hardly better than predicting no change. Barriers for electrons failed the same check (1.6 eV off, no better than no change), and oxynitrides, the interface's own dipole and the other properties are unchecked.", "properties": {"barrier for holes": {"bar": "missed, with an error in a change of 0.63 eV, where 0.5 was allowed and predicting no change gives 1.03", "least_change_taken_as_resolved": "0.65 eV"}}, "failed": {"barrier for electrons": "an error in a change of 1.63 eV, against a bar of 0.50 and 1.60 for predicting no change"}}, "known_limit": "Against 12 measured cases on GaN and SiC, ten of this method's conduction edges were within about 0.8 eV, as often high as low. MgO's was about 3 eV too low, and that of an oxide of Al and Ti 1.5 eV too high. So a change in the barrier for electrons between insulators was no better than predicting none.", "caveats": ["By our own rule, a cell is partly crystallised if its cations' strongest Bragg peak is over half a perfect crystal's. Glassy ones have 0.15 to 0.4 of it, and some lie between.", "The hybrid's gaps of these glasses can miss those of real films by about 2 eV either way. Silica's is 9.9 eV against a measured 8.9 (Afanas'ev and Stesmans, 2000), and MgO's barriers on GaN are 2.3 eV for holes and 0.1 for electrons, against a measured 1.2 and 2.8 (Supardan and colleagues, 2019)."], "quench_ps": 14.1, "partly_crystallised": false, "strongest_bragg_peak_of_the_cations": 0.24, "barriers_ev": {"electrons": 0.544, "holes": 1.618}, "r2scan_gap_at_one_k_point_ev": 2.288, "largest_force_left_ev_angstrom": 0.023, "structure_from_learned_potential": {"lattice_angstrom": [[9.567, 5.524, 0.0], [-9.567, 5.524, 0.0], [0.0, 0.0, 46.956]], "sites_fractional": [["Ga", 0.0026, 0.4988, 0.5984], ["Ga", 0.1686, 0.8304, 0.5975], ["Ga", 0.0023, 0.0017, 0.5974], ["Ga", 0.166, 0.3311, 0.5936], ["Ga", 0.3357, 0.6663, 0.5949], ["Ga", 0.3313, 0.1626, 0.5976], ["Ga", 0.4986, 0.497, 0.6003], ["Ga", 0.6708, 0.8358, 0.5967], ["Ga", 0.5, 0.9991, 0.5961], ["Ga", 0.665, 0.3315, 0.5973], ["Ga", 0.8387, 0.667, 0.5999], ["Ga", 0.8303, 0.1664, 0.597], ["N", 0.167, 0.6636, 0.5834], ["N", 0.3332, 0.9963, 0.5833], ["N", 0.1678, 0.1648, 0.5828], ["N", 0.3366, 0.4997, 0.5834], ["N", 0.5034, 0.8343, 0.5828], ["N", 0.4984, 0.3321, 0.5847], ["N", 0.6696, 0.6651, 0.5862], ["N", 0.8349, 0.0018, 0.5832], ["N", 0.6646, 0.1659, 0.5831], ["N", 0.8344, 0.4992, 0.5852], ["N", 0.0016, 0.8328, 0.5847], ["N", 0.9962, 0.3323, 0.5831], ["Ga", 0.1663, 0.6662, 0.5421], ["Ga", 0.3332, 0.9994, 0.5421], ["Ga", 0.1667, 0.1655, 0.5418], ["Ga", 0.3349, 0.5003, 0.5419], ["Ga", 0.501, 0.8341, 0.5417], ["Ga", 0.4995, 0.3332, 0.5429], ["Ga", 0.6672, 0.666, 0.5434], ["Ga", 0.8337, 0.0005, 0.5421], ["Ga", 0.6665, 0.1666, 0.5419], ["Ga", 0.8337, 0.5001, 0.543], ["Ga", 1.0, 0.833, 0.5428], ["Ga", 0.9986, 0.3334, 0.5419], ["N", 0.0, 0.5, 0.5286], ["N", 0.1667, 0.8333, 0.5286], ["N", 0.0, 0.0, 0.5286], ["N", 0.1667, 0.3333, 0.5286], ["N", 0.3333, 0.6667, 0.5286], ["N", 0.3333, 0.1667, 0.5286], ["N", 0.5, 0.5, 0.5286], ["N", 0.6667, 0.8333, 0.5286], ["N", 0.5, 0.0, 0.5286], ["N", 0.6667, 0.3333, 0.5286], ["N", 0.8333, 0.6667, 0.5286], ["N", 0.8333, 0.1667, 0.5286], ["Ga", 0.0, 0.5, 0.4869], ["Ga", 0.1667, 0.8333, 0.4869], ["Ga", 0.0, 0.0, 0.4869], ["Ga", 0.1667, 0.3333, 0.4869], ["Ga", 0.3333, 0.6667, 0.4869], ["Ga", 0.3333, 0.1667, 0.4869], ["Ga", 0.5, 0.5, 0.4869], ["Ga", 0.6667, 0.8333, 0.4869], ["Ga", 0.5, 0.0, 0.4869], ["Ga", 0.6667, 0.3333, 0.4869], ["Ga", 0.8333, 0.6667, 0.4869], ["Ga", 0.8333, 0.1667, 0.4869], ["N", 0.1667, 0.6667, 0.4733], ["N", 0.3333, 1.0, 0.4733], ["N", 0.1667, 0.1667, 0.4733], ["N", 0.3333, 0.5, 0.4733], ["N", 0.5, 0.8333, 0.4733], ["N", 0.5, 0.3333, 0.4733], ["N", 0.6667, 0.6667, 0.4733], ["N", 0.8333, 1.0, 0.4733], ["N", 0.6667, 0.1667, 0.4733], ["N", 0.8333, 0.5, 0.4733], ["N", 0.0, 0.8333, 0.4733], ["N", 1.0, 0.3333, 0.4733], ["Ga", 0.1667, 0.6667, 0.4316], ["Ga", 0.3333, 1.0, 0.4316], ["Ga", 0.1667, 0.1667, 0.4316], ["Ga", 0.3333, 0.5, 0.4316], ["Ga", 0.5, 0.8333, 0.4316], ["Ga", 0.5, 0.3333, 0.4316], ["Ga", 0.6667, 0.6667, 0.4316], ["Ga", 0.8333, 1.0, 0.4316], ["Ga", 0.6667, 0.1667, 0.4316], ["Ga", 0.8333, 0.5, 0.4316], ["Ga", 0.0, 0.8333, 0.4316], ["Ga", 1.0, 0.3333, 0.4316], ["N", 0.0, 0.5, 0.418], ["N", 0.1667, 0.8333, 0.418], ["N", 0.0, 0.0, 0.418], ["N", 0.1667, 0.3333, 0.418], ["N", 0.3333, 0.6667, 0.418], ["N", 0.3333, 0.1667, 0.418], ["N", 0.5, 0.5, 0.418], ["N", 0.6667, 0.8333, 0.418], ["N", 0.5, 0.0, 0.418], ["N", 0.6667, 0.3333, 0.418], ["N", 0.8333, 0.6667, 0.418], ["N", 0.8333, 0.1667, 0.418], ["Ga", 0.0, 0.5, 0.3763], ["Ga", 0.1667, 0.8333, 0.3763], ["Ga", 0.0, 0.0, 0.3763], ["Ga", 0.1667, 0.3333, 0.3763], ["Ga", 0.3333, 0.6667, 0.3763], ["Ga", 0.3333, 0.1667, 0.3763], ["Ga", 0.5, 0.5, 0.3763], ["Ga", 0.6667, 0.8333, 0.3763], ["Ga", 0.5, 0.0, 0.3763], ["Ga", 0.6667, 0.3333, 0.3763], ["Ga", 0.8333, 0.6667, 0.3763], ["Ga", 0.8333, 0.1667, 0.3763], ["N", 0.1667, 0.6667, 0.3627], ["N", 0.3333, 1.0, 0.3627], ["N", 0.1667, 0.1667, 0.3627], ["N", 0.3333, 0.5, 0.3627], ["N", 0.5, 0.8333, 0.3627], ["N", 0.5, 0.3333, 0.3627], ["N", 0.6667, 0.6667, 0.3627], ["N", 0.8333, 1.0, 0.3627], ["N", 0.6667, 0.1667, 0.3627], ["N", 0.8333, 0.5, 0.3627], ["N", 0.0, 0.8333, 0.3627], ["N", 1.0, 0.3333, 0.3627], ["H", 0.3333, 1.0, 0.3409], ["H", 0.1667, 0.1667, 0.3409], ["H", 0.3333, 0.5, 0.3409], ["H", 0.5, 0.8333, 0.3409], ["H", 0.6667, 0.6667, 0.3409], ["H", 0.6667, 0.1667, 0.3409], ["H", 0.8333, 0.5, 0.3409], ["H", 0.0, 0.8333, 0.3409], ["H", 1.0, 0.3333, 0.3409], ["Ga", 0.0051, 0.5049, 0.9991], ["Ga", 0.1642, 0.8331, 0.997], ["Ga", 0.0021, 0.0016, 0.0009], ["Ga", 0.1684, 0.3354, 0.0008], ["Ga", 0.3377, 0.6732, 0.0007], ["Ga", 0.3344, 0.1696, 0.9997], ["Ga", 0.5002, 0.5002, 0.001], ["Ga", 0.6666, 0.838, 0.001], ["Ga", 0.5018, 0.0046, 0.9984], ["Ga", 0.664, 0.3356, 0.0005], ["Ga", 0.8336, 0.6714, 0.0002], ["Ga", 0.8299, 0.1729, 0.0014], ["N", 0.1691, 0.672, 0.0134], ["N", 0.3308, 0.9988, 0.0119], ["N", 0.1673, 0.1684, 0.0139], ["N", 0.3342, 0.5041, 0.0136], ["N", 0.5015, 0.8392, 0.0145], ["N", 0.4997, 0.3345, 0.0152], ["N", 0.6664, 0.6701, 0.0137], ["N", 0.8362, 0.006, 0.0138], ["N", 0.6636, 0.1702, 0.0147], ["N", 0.8354, 0.5029, 0.0123], ["N", 0.003, 0.8359, 0.0139], ["N", 0.0016, 0.3374, 0.0135], ["Ga", 0.1671, 0.6682, 0.0548], ["Ga", 0.3328, 0.9991, 0.054], ["Ga", 0.1671, 0.1667, 0.0553], ["Ga", 0.3338, 0.5009, 0.0552], ["Ga", 0.5002, 0.8346, 0.0554], ["Ga", 0.4999, 0.333, 0.0557], ["Ga", 0.6668, 0.6672, 0.0552], ["Ga", 0.834, 0.0008, 0.0553], ["Ga", 0.6654, 0.1666, 0.0555], ["Ga", 0.8338, 0.5002, 0.0546], ["Ga", 0.0014, 0.8337, 0.0551], ["Ga", 0.0004, 0.3342, 0.0551], ["N", 0.0, 0.5, 0.0689], ["N", 0.1667, 0.8333, 0.0689], ["N", 0.0, 0.0, 0.0689], ["N", 0.1667, 0.3333, 0.0689], ["N", 0.3333, 0.6667, 0.0689], ["N", 0.3333, 0.1667, 0.0689], ["N", 0.5, 0.5, 0.0689], ["N", 0.6667, 0.8333, 0.0689], ["N", 0.5, 0.0, 0.0689], ["N", 0.6667, 0.3333, 0.0689], ["N", 0.8333, 0.6667, 0.0689], ["N", 0.8333, 0.1667, 0.0689], ["Ga", 0.0, 0.5, 0.1106], ["Ga", 0.1667, 0.8333, 0.1106], ["Ga", 0.0, 0.0, 0.1106], ["Ga", 0.1667, 0.3333, 0.1106], ["Ga", 0.3333, 0.6667, 0.1106], ["Ga", 0.3333, 0.1667, 0.1106], ["Ga", 0.5, 0.5, 0.1106], ["Ga", 0.6667, 0.8333, 0.1106], ["Ga", 0.5, 0.0, 0.1106], ["Ga", 0.6667, 0.3333, 0.1106], ["Ga", 0.8333, 0.6667, 0.1106], ["Ga", 0.8333, 0.1667, 0.1106], ["N", 0.1667, 0.6667, 0.1243], ["N", 0.3333, 1.0, 0.1243], ["N", 0.1667, 0.1667, 0.1243], ["N", 0.3333, 0.5, 0.1243], ["N", 0.5, 0.8333, 0.1243], ["N", 0.5, 0.3333, 0.1243], ["N", 0.6667, 0.6667, 0.1243], ["N", 0.8333, 1.0, 0.1243], ["N", 0.6667, 0.1667, 0.1243], ["N", 0.8333, 0.5, 0.1243], ["N", 0.0, 0.8333, 0.1243], ["N", 1.0, 0.3333, 0.1243], ["Ga", 0.1667, 0.6667, 0.1659], ["Ga", 0.3333, 1.0, 0.1659], ["Ga", 0.1667, 0.1667, 0.1659], ["Ga", 0.3333, 0.5, 0.1659], ["Ga", 0.5, 0.8333, 0.1659], ["Ga", 0.5, 0.3333, 0.1659], ["Ga", 0.6667, 0.6667, 0.1659], ["Ga", 0.8333, 1.0, 0.1659], ["Ga", 0.6667, 0.1667, 0.1659], ["Ga", 0.8333, 0.5, 0.1659], ["Ga", 0.0, 0.8333, 0.1659], ["Ga", 1.0, 0.3333, 0.1659], ["N", 0.0, 0.5, 0.1796], ["N", 0.1667, 0.8333, 0.1796], ["N", 0.0, 0.0, 0.1796], ["N", 0.1667, 0.3333, 0.1796], ["N", 0.3333, 0.6667, 0.1796], ["N", 0.3333, 0.1667, 0.1796], ["N", 0.5, 0.5, 0.1796], ["N", 0.6667, 0.8333, 0.1796], ["N", 0.5, 0.0, 0.1796], ["N", 0.6667, 0.3333, 0.1796], ["N", 0.8333, 0.6667, 0.1796], ["N", 0.8333, 0.1667, 0.1796], ["Ga", 0.0, 0.5, 0.2212], ["Ga", 0.1667, 0.8333, 0.2212], ["Ga", 0.0, 0.0, 0.2212], ["Ga", 0.1667, 0.3333, 0.2212], ["Ga", 0.3333, 0.6667, 0.2212], ["Ga", 0.3333, 0.1667, 0.2212], ["Ga", 0.5, 0.5, 0.2212], ["Ga", 0.6667, 0.8333, 0.2212], ["Ga", 0.5, 0.0, 0.2212], ["Ga", 0.6667, 0.3333, 0.2212], ["Ga", 0.8333, 0.6667, 0.2212], ["Ga", 0.8333, 0.1667, 0.2212], ["N", 0.1667, 0.6667, 0.2349], ["N", 0.3333, 1.0, 0.2349], ["N", 0.1667, 0.1667, 0.2349], ["N", 0.3333, 0.5, 0.2349], ["N", 0.5, 0.8333, 0.2349], ["N", 0.5, 0.3333, 0.2349], ["N", 0.6667, 0.6667, 0.2349], ["N", 0.8333, 1.0, 0.2349], ["N", 0.6667, 0.1667, 0.2349], ["N", 0.8333, 0.5, 0.2349], ["N", 0.0, 0.8333, 0.2349], ["N", 1.0, 0.3333, 0.2349], ["H", 0.3333, 1.0, 0.2566], ["H", 0.1667, 0.1667, 0.2566], ["H", 0.3333, 0.5, 0.2566], ["H", 0.5, 0.8333, 0.2566], ["H", 0.6667, 0.6667, 0.2566], ["H", 0.6667, 0.1667, 0.2566], ["H", 0.8333, 0.5, 0.2566], ["H", 0.0, 0.8333, 0.2566], ["H", 1.0, 0.3333, 0.2566], ["O", 0.2983, 0.266, 0.9115], ["O", 0.8116, 0.3526, 0.9109], ["O", 0.6561, 0.3009, 0.6364], ["O", 0.8796, 0.6625, 0.6392], ["Zr", 0.8422, 0.0271, 0.9412], ["O", 0.6716, 0.863, 0.6365], ["O", 0.6109, 0.5103, 0.7576], ["O", 0.8326, 0.9107, 0.6948], ["Nb", 0.4827, 0.334, 0.9377], ["Zr", 0.2858, 0.9913, 0.6646], ["Zr", 0.6893, 0.6806, 0.8985], ["O", 0.6675, 0.0056, 0.6815], ["O", 0.8043, 0.1596, 0.6365], ["Nb", 0.3839, 0.3764, 0.8206], ["Nb", 0.2911, 0.0958, 0.7341], ["O", 0.1295, 0.9056, 0.7989], ["O", 0.254, 0.1065, 0.6972], ["O", 0.7507, 0.4876, 0.8051], ["O", 0.634, 0.8848, 0.8177], ["O", 0.7942, 0.4592, 0.7443], ["O", 0.3755, 0.694, 0.6338], ["O", 0.6667, 0.8709, 0.9627], ["O", 0.8785, 0.6788, 0.9077], ["O", 0.8593, 0.7966, 0.811], ["Nb", 0.7519, 0.6071, 0.832], ["O", 0.6725, 0.0311, 0.9175], ["O", 0.9657, 0.6799, 0.8469], ["O", 0.0618, 0.5343, 0.6908], ["O", 0.553, 0.7423, 0.9119], ["O", 0.9801, 0.2056, 0.9209], ["O", 0.4623, 0.2798, 0.8012], ["O", 0.5262, 0.2007, 0.9152], ["Nb", 0.5056, 0.8289, 0.6568], ["O", 0.9817, 0.0047, 0.6356], ["O", 0.4736, 0.2159, 0.7444], ["O", 0.2404, 0.9691, 0.8595], ["O", 0.5207, 0.0162, 0.9595], ["O", 0.3575, 0.7088, 0.9617], ["O", 0.711, 0.2061, 0.7774], ["Nb", 0.9042, 0.4299, 0.7155], ["O", 0.1189, 0.9823, 0.9085], ["O", 0.6583, 0.5843, 0.6971], ["Nb", 0.5083, 0.8547, 0.9344], ["Nb", 0.795, 0.9297, 0.8312], ["O", 0.888, 0.595, 0.7014], ["O", 0.3497, 0.1903, 0.9614], ["O", 0.0846, 0.6495, 0.9027], ["O", 0.097, 0.8347, 0.6838], ["O", 0.5498, 0.54, 0.8286], ["O", 0.6344, 0.7374, 0.7396], ["O", 0.3906, 0.4241, 0.7177], ["Zr", 0.9005, 0.5196, 0.8847], ["O", 0.9002, 0.7848, 0.7459], ["O", 0.1833, 0.3335, 0.9618], ["Nb", 0.1854, 0.6542, 0.9342], ["O", 0.3472, 0.822, 0.9163], ["O", 0.5001, 0.9943, 0.6371], ["O", 0.7759, 0.2955, 0.6923], ["Nb", 0.6977, 0.905, 0.7188], ["O", 0.9872, 0.4205, 0.8609], ["Nb", 0.7588, 0.6155, 0.7299], ["Zr", 0.6205, 0.336, 0.7749], ["O", 0.8548, 0.709, 0.9622], ["O", 0.5361, 0.9337, 0.7321], ["O", 0.3382, 0.2455, 0.8521], ["O", 0.9592, 0.3398, 0.7441], ["O", 0.4933, 0.4889, 0.6391], ["O", 0.0307, 0.9969, 0.8506], ["Zr", 0.8707, 0.0431, 0.6612], ["O", 0.9907, 0.9918, 0.961], ["O", 0.9925, 0.2352, 0.6815], ["O", 0.3257, 0.6521, 0.7402], ["O", 0.6454, 0.3242, 0.9608], ["O", 0.7271, 0.5111, 0.866], ["O", 0.2733, 0.4945, 0.6777], ["Nb", 0.0858, 0.8707, 0.8377], ["O", 0.1095, 0.2312, 0.8763], ["O", 0.5062, 0.4759, 0.9629], ["O", 0.1343, 0.811, 0.9561], ["O", 0.302, 0.1159, 0.6349], ["Nb", 0.6479, 0.1729, 0.6623], ["O", 0.3517, 0.8349, 0.6835], ["Zr", 0.9866, 0.9284, 0.776], ["O", 0.2144, 0.3809, 0.8316], ["Nb", 0.356, 0.8164, 0.7236], ["O", 0.148, 0.0923, 0.7557], ["O", 0.9011, 0.0381, 0.7933], ["O", 0.3474, 0.4305, 0.7832], ["Nb", 0.0143, 0.6725, 0.6637], ["O", 0.2649, 0.9097, 0.7384], ["Nb", 0.1669, 0.3265, 0.9233], ["Zr", 0.4691, 0.5207, 0.6789], ["O", 0.0554, 0.5334, 0.961], ["O", 0.8605, 0.1111, 0.8477], ["Nb", 0.1011, 0.4035, 0.6625], ["O", 0.1723, 0.8087, 0.6367], ["O", 0.4881, 0.1234, 0.6816], ["O", 0.9713, 0.2972, 0.8047], ["O", 0.8363, 0.8736, 0.9168], ["Nb", 0.8701, 0.1978, 0.773], ["Nb", 0.0272, 0.2941, 0.8451], ["Nb", 0.1974, 0.1177, 0.8785], ["O", 0.2166, 0.5109, 0.916], ["Nb", 0.9832, 0.8293, 0.935], ["O", 0.8166, 0.0467, 0.7432], ["Nb", 0.6754, 0.2022, 0.9327], ["Zr", 0.4362, 0.5438, 0.7499], ["O", 0.568, 0.4827, 0.9098], ["O", 0.7377, 0.7663, 0.8583], ["O", 0.1434, 0.3314, 0.6317], ["O", 0.8099, 0.1807, 0.9626], ["O", 0.5265, 0.7304, 0.688], ["O", 0.0281, 0.512, 0.6384]]}, "structure_after_r2scan": {"lattice_angstrom": [[9.567, 5.524, 0.0], [-9.567, 5.524, 0.0], [0.0, 0.0, 46.956]], "sites_fractional": [["Ga", 0.002, 0.4975, 0.5982], ["Ga", 0.1673, 0.8289, 0.5975], ["Ga", 0.0013, 0.0002, 0.5976], ["Ga", 0.1656, 0.33, 0.5939], ["Ga", 0.3353, 0.6648, 0.5949], ["Ga", 0.3303, 0.1608, 0.5977], ["Ga", 0.4974, 0.4952, 0.6002], ["Ga", 0.6699, 0.8344, 0.5968], ["Ga", 0.4994, 0.9978, 0.596], ["Ga", 0.6645, 0.33, 0.5973], ["Ga", 0.8373, 0.6652, 0.5998], ["Ga", 0.8296, 0.1649, 0.5971], ["N", 0.1667, 0.6625, 0.5834], ["N", 0.3324, 0.9948, 0.5833], ["N", 0.1669, 0.1636, 0.5829], ["N", 0.3358, 0.4983, 0.5833], ["N", 0.503, 0.8332, 0.5828], ["N", 0.4978, 0.3304, 0.5848], ["N", 0.6686, 0.6638, 0.5862], ["N", 0.8341, 0.0006, 0.5833], ["N", 0.6642, 0.1646, 0.5831], ["N", 0.8339, 0.4979, 0.5852], ["N", 0.0005, 0.8313, 0.5847], ["N", 0.9958, 0.3309, 0.5832], ["Ga", 0.1663, 0.6661, 0.5421], ["Ga", 0.3331, 0.9993, 0.5421], ["Ga", 0.1667, 0.1655, 0.5419], ["Ga", 0.3347, 0.5, 0.542], ["Ga", 0.501, 0.834, 0.5417], ["Ga", 0.4994, 0.3331, 0.5429], ["Ga", 0.6671, 0.6658, 0.5434], ["Ga", 0.8337, 0.0005, 0.5422], ["Ga", 0.6665, 0.1665, 0.5419], ["Ga", 0.8336, 0.5, 0.5429], ["Ga", 0.9998, 0.8329, 0.5428], ["Ga", 0.9986, 0.3332, 0.5419], ["N", 0.0, 0.5, 0.5286], ["N", 0.1667, 0.8333, 0.5286], ["N", 0.0, 0.0, 0.5286], ["N", 0.1667, 0.3333, 0.5286], ["N", 0.3333, 0.6667, 0.5286], ["N", 0.3333, 0.1667, 0.5286], ["N", 0.5, 0.5, 0.5286], ["N", 0.6667, 0.8333, 0.5286], ["N", 0.5, 0.0, 0.5286], ["N", 0.6667, 0.3333, 0.5286], ["N", 0.8333, 0.6667, 0.5286], ["N", 0.8333, 0.1667, 0.5286], ["Ga", 0.0, 0.5, 0.4869], ["Ga", 0.1667, 0.8333, 0.4869], ["Ga", 0.0, 0.0, 0.4869], ["Ga", 0.1667, 0.3333, 0.4869], ["Ga", 0.3333, 0.6667, 0.4869], ["Ga", 0.3333, 0.1667, 0.4869], ["Ga", 0.5, 0.5, 0.4869], ["Ga", 0.6667, 0.8333, 0.4869], ["Ga", 0.5, 0.0, 0.4869], ["Ga", 0.6667, 0.3333, 0.4869], ["Ga", 0.8333, 0.6667, 0.4869], ["Ga", 0.8333, 0.1667, 0.4869], ["N", 0.1667, 0.6667, 0.4733], ["N", 0.3333, 1.0, 0.4733], ["N", 0.1667, 0.1667, 0.4733], ["N", 0.3333, 0.5, 0.4733], ["N", 0.5, 0.8333, 0.4733], ["N", 0.5, 0.3333, 0.4733], ["N", 0.6667, 0.6667, 0.4733], ["N", 0.8333, 1.0, 0.4733], ["N", 0.6667, 0.1667, 0.4733], ["N", 0.8333, 0.5, 0.4733], ["N", 0.0, 0.8333, 0.4733], ["N", 1.0, 0.3333, 0.4733], ["Ga", 0.1667, 0.6667, 0.4316], ["Ga", 0.3333, 1.0, 0.4316], ["Ga", 0.1667, 0.1667, 0.4316], ["Ga", 0.3333, 0.5, 0.4316], ["Ga", 0.5, 0.8333, 0.4316], ["Ga", 0.5, 0.3333, 0.4316], ["Ga", 0.6667, 0.6667, 0.4316], ["Ga", 0.8333, 1.0, 0.4316], ["Ga", 0.6667, 0.1667, 0.4316], ["Ga", 0.8333, 0.5, 0.4316], ["Ga", 0.0, 0.8333, 0.4316], ["Ga", 1.0, 0.3333, 0.4316], ["N", 0.0, 0.5, 0.418], ["N", 0.1667, 0.8333, 0.418], ["N", 0.0, 0.0, 0.418], ["N", 0.1667, 0.3333, 0.418], ["N", 0.3333, 0.6667, 0.418], ["N", 0.3333, 0.1667, 0.418], ["N", 0.5, 0.5, 0.418], ["N", 0.6667, 0.8333, 0.418], ["N", 0.5, 0.0, 0.418], ["N", 0.6667, 0.3333, 0.418], ["N", 0.8333, 0.6667, 0.418], ["N", 0.8333, 0.1667, 0.418], ["Ga", 0.0, 0.5, 0.3763], ["Ga", 0.1667, 0.8333, 0.3763], ["Ga", 0.0, 0.0, 0.3763], ["Ga", 0.1667, 0.3333, 0.3763], ["Ga", 0.3333, 0.6667, 0.3763], ["Ga", 0.3333, 0.1667, 0.3763], ["Ga", 0.5, 0.5, 0.3763], ["Ga", 0.6667, 0.8333, 0.3763], ["Ga", 0.5, 0.0, 0.3763], ["Ga", 0.6667, 0.3333, 0.3763], ["Ga", 0.8333, 0.6667, 0.3763], ["Ga", 0.8333, 0.1667, 0.3763], ["N", 0.1667, 0.6667, 0.3627], ["N", 0.3333, 1.0, 0.3627], ["N", 0.1667, 0.1667, 0.3627], ["N", 0.3333, 0.5, 0.3627], ["N", 0.5, 0.8333, 0.3627], ["N", 0.5, 0.3333, 0.3627], ["N", 0.6667, 0.6667, 0.3627], ["N", 0.8333, 1.0, 0.3627], ["N", 0.6667, 0.1667, 0.3627], ["N", 0.8333, 0.5, 0.3627], ["N", 0.0, 0.8333, 0.3627], ["N", 1.0, 0.3333, 0.3627], ["H", 0.3333, 1.0, 0.3409], ["H", 0.1667, 0.1667, 0.3409], ["H", 0.3333, 0.5, 0.3409], ["H", 0.5, 0.8333, 0.3409], ["H", 0.6667, 0.6667, 0.3409], ["H", 0.6667, 0.1667, 0.3409], ["H", 0.8333, 0.5, 0.3409], ["H", 0.0, 0.8333, 0.3409], ["H", 1.0, 0.3333, 0.3409], ["Ga", 0.0031, 0.5035, 0.0005], ["Ga", 0.1628, 0.833, 0.9975], ["Ga", 0.0005, 0.9999, 0.0005], ["Ga", 0.1677, 0.3352, 0.0001], ["Ga", 0.3353, 0.6725, 0.0014], ["Ga", 0.3333, 0.1694, 0.9998], ["Ga", 0.5015, 0.5, 0.0002], ["Ga", 0.6643, 0.8371, 0.0011], ["Ga", 0.5005, 0.0042, 0.9993], ["Ga", 0.6635, 0.3349, 0.0007], ["Ga", 0.8343, 0.671, 0.0002], ["Ga", 0.8292, 0.1711, 0.0014], ["N", 0.1679, 0.6715, 0.014], ["N", 0.33, 0.9993, 0.0121], ["N", 0.1661, 0.1683, 0.0135], ["N", 0.3348, 0.5036, 0.013], ["N", 0.4998, 0.8384, 0.0146], ["N", 0.4991, 0.3341, 0.0149], ["N", 0.6668, 0.67, 0.0133], ["N", 0.8344, 0.0043, 0.0137], ["N", 0.6634, 0.1697, 0.0147], ["N", 0.8338, 0.502, 0.0127], ["N", 0.0017, 0.8352, 0.0141], ["N", 0.001, 0.3355, 0.0135], ["Ga", 0.167, 0.6682, 0.0552], ["Ga", 0.3325, 0.9993, 0.0543], ["Ga", 0.1667, 0.1668, 0.0551], ["Ga", 0.3338, 0.5005, 0.055], ["Ga", 0.5001, 0.8345, 0.0556], ["Ga", 0.4998, 0.3331, 0.0556], ["Ga", 0.6668, 0.667, 0.0551], ["Ga", 0.8338, 0.0007, 0.0552], ["Ga", 0.6656, 0.1667, 0.0556], ["Ga", 0.8333, 0.5001, 0.0549], ["Ga", 0.001, 0.8337, 0.0552], ["Ga", 0.0004, 0.3337, 0.0552], ["N", 0.0, 0.5, 0.0689], ["N", 0.1667, 0.8333, 0.0689], ["N", 0.0, 0.0, 0.0689], ["N", 0.1667, 0.3333, 0.0689], ["N", 0.3333, 0.6667, 0.0689], ["N", 0.3333, 0.1667, 0.0689], ["N", 0.5, 0.5, 0.0689], ["N", 0.6667, 0.8333, 0.0689], ["N", 0.5, 0.0, 0.0689], ["N", 0.6667, 0.3333, 0.0689], ["N", 0.8333, 0.6667, 0.0689], ["N", 0.8333, 0.1667, 0.0689], ["Ga", 0.0, 0.5, 0.1106], ["Ga", 0.1667, 0.8333, 0.1106], ["Ga", 0.0, 0.0, 0.1106], ["Ga", 0.1667, 0.3333, 0.1106], ["Ga", 0.3333, 0.6667, 0.1106], ["Ga", 0.3333, 0.1667, 0.1106], ["Ga", 0.5, 0.5, 0.1106], ["Ga", 0.6667, 0.8333, 0.1106], ["Ga", 0.5, 0.0, 0.1106], ["Ga", 0.6667, 0.3333, 0.1106], ["Ga", 0.8333, 0.6667, 0.1106], ["Ga", 0.8333, 0.1667, 0.1106], ["N", 0.1667, 0.6667, 0.1243], ["N", 0.3333, 1.0, 0.1243], ["N", 0.1667, 0.1667, 0.1243], ["N", 0.3333, 0.5, 0.1243], ["N", 0.5, 0.8333, 0.1243], ["N", 0.5, 0.3333, 0.1243], ["N", 0.6667, 0.6667, 0.1243], ["N", 0.8333, 1.0, 0.1243], ["N", 0.6667, 0.1667, 0.1243], ["N", 0.8333, 0.5, 0.1243], ["N", 0.0, 0.8333, 0.1243], ["N", 1.0, 0.3333, 0.1243], ["Ga", 0.1667, 0.6667, 0.1659], ["Ga", 0.3333, 1.0, 0.1659], ["Ga", 0.1667, 0.1667, 0.1659], ["Ga", 0.3333, 0.5, 0.1659], ["Ga", 0.5, 0.8333, 0.1659], ["Ga", 0.5, 0.3333, 0.1659], ["Ga", 0.6667, 0.6667, 0.1659], ["Ga", 0.8333, 1.0, 0.1659], ["Ga", 0.6667, 0.1667, 0.1659], ["Ga", 0.8333, 0.5, 0.1659], ["Ga", 0.0, 0.8333, 0.1659], ["Ga", 1.0, 0.3333, 0.1659], ["N", 0.0, 0.5, 0.1796], ["N", 0.1667, 0.8333, 0.1796], ["N", 0.0, 0.0, 0.1796], ["N", 0.1667, 0.3333, 0.1796], ["N", 0.3333, 0.6667, 0.1796], ["N", 0.3333, 0.1667, 0.1796], ["N", 0.5, 0.5, 0.1796], ["N", 0.6667, 0.8333, 0.1796], ["N", 0.5, 0.0, 0.1796], ["N", 0.6667, 0.3333, 0.1796], ["N", 0.8333, 0.6667, 0.1796], ["N", 0.8333, 0.1667, 0.1796], ["Ga", 0.0, 0.5, 0.2212], ["Ga", 0.1667, 0.8333, 0.2212], ["Ga", 0.0, 0.0, 0.2212], ["Ga", 0.1667, 0.3333, 0.2212], ["Ga", 0.3333, 0.6667, 0.2212], ["Ga", 0.3333, 0.1667, 0.2212], ["Ga", 0.5, 0.5, 0.2212], ["Ga", 0.6667, 0.8333, 0.2212], ["Ga", 0.5, 0.0, 0.2212], ["Ga", 0.6667, 0.3333, 0.2212], ["Ga", 0.8333, 0.6667, 0.2212], ["Ga", 0.8333, 0.1667, 0.2212], ["N", 0.1667, 0.6667, 0.2349], ["N", 0.3333, 1.0, 0.2349], ["N", 0.1667, 0.1667, 0.2349], ["N", 0.3333, 0.5, 0.2349], ["N", 0.5, 0.8333, 0.2349], ["N", 0.5, 0.3333, 0.2349], ["N", 0.6667, 0.6667, 0.2349], ["N", 0.8333, 1.0, 0.2349], ["N", 0.6667, 0.1667, 0.2349], ["N", 0.8333, 0.5, 0.2349], ["N", 0.0, 0.8333, 0.2349], ["N", 1.0, 0.3333, 0.2349], ["H", 0.3333, 1.0, 0.2566], ["H", 0.1667, 0.1667, 0.2566], ["H", 0.3333, 0.5, 0.2566], ["H", 0.5, 0.8333, 0.2566], ["H", 0.6667, 0.6667, 0.2566], ["H", 0.6667, 0.1667, 0.2566], ["H", 0.8333, 0.5, 0.2566], ["H", 0.0, 0.8333, 0.2566], ["H", 1.0, 0.3333, 0.2566], ["O", 0.2804, 0.2541, 0.9122], ["O", 0.817, 0.352, 0.912], ["O", 0.6527, 0.2978, 0.6362], ["O", 0.8745, 0.6589, 0.6392], ["Zr", 0.8356, 0.0072, 0.9411], ["O", 0.6698, 0.8601, 0.6365], ["O", 0.6001, 0.4998, 0.7561], ["O", 0.8253, 0.9035, 0.6947], ["Nb", 0.4791, 0.3278, 0.9375], ["Zr", 0.2813, 0.9866, 0.6645], ["Zr", 0.6603, 0.6668, 0.8985], ["O", 0.6633, 0.0023, 0.6812], ["O", 0.8024, 0.1573, 0.6365], ["Nb", 0.3771, 0.3676, 0.8209], ["Nb", 0.2796, 0.0859, 0.7342], ["O", 0.1231, 0.9065, 0.7996], ["O", 0.2454, 0.0972, 0.697], ["O", 0.7444, 0.4907, 0.8028], ["O", 0.6249, 0.875, 0.8191], ["O", 0.7852, 0.4523, 0.7435], ["O", 0.3744, 0.6918, 0.6337], ["O", 0.6564, 0.8638, 0.9626], ["O", 0.8309, 0.642, 0.9071], ["O", 0.8565, 0.7926, 0.8122], ["Nb", 0.7468, 0.5965, 0.8327], ["O", 0.6641, 0.0266, 0.9174], ["O", 0.9594, 0.6784, 0.8486], ["O", 0.0549, 0.5288, 0.691], ["O", 0.5375, 0.7374, 0.9131], ["O", 0.9703, 0.1923, 0.9218], ["O", 0.4562, 0.2717, 0.8018], ["O", 0.5286, 0.2005, 0.9159], ["Nb", 0.5033, 0.8275, 0.6567], ["O", 0.9797, 0.0036, 0.6358], ["O", 0.461, 0.2083, 0.7447], ["O", 0.2315, 0.9658, 0.8606], ["O", 0.514, 0.0129, 0.9601], ["O", 0.3451, 0.7075, 0.9621], ["O", 0.7023, 0.2001, 0.7773], ["Nb", 0.8984, 0.4238, 0.7157], ["O", 0.0986, 0.968, 0.9081], ["O", 0.6499, 0.5784, 0.6967], ["Nb", 0.4983, 0.8582, 0.9346], ["Nb", 0.7867, 0.9221, 0.8321], ["O", 0.8817, 0.589, 0.7012], ["O", 0.3447, 0.1904, 0.9613], ["O", 0.0559, 0.679, 0.9103], ["O", 0.0936, 0.8286, 0.684], ["O", 0.5422, 0.5279, 0.8306], ["O", 0.6278, 0.7302, 0.7396], ["O", 0.3809, 0.4172, 0.7173], ["Zr", 0.8969, 0.5178, 0.8857], ["O", 0.8913, 0.7746, 0.7466], ["O", 0.181, 0.3402, 0.9607], ["Nb", 0.1763, 0.6539, 0.9367], ["O", 0.3362, 0.8154, 0.9159], ["O", 0.4981, 0.9915, 0.6368], ["O", 0.7714, 0.2907, 0.6919], ["Nb", 0.6905, 0.8974, 0.7189], ["O", 0.9891, 0.4215, 0.8617], ["Nb", 0.751, 0.6086, 0.7295], ["Zr", 0.6106, 0.3286, 0.7745], ["O", 0.8567, 0.6933, 0.9616], ["O", 0.5285, 0.9255, 0.7316], ["O", 0.3238, 0.2378, 0.8524], ["O", 0.9491, 0.3319, 0.7443], ["O", 0.4873, 0.4868, 0.6389], ["O", 0.0224, 0.9939, 0.8514], ["Zr", 0.8665, 0.0388, 0.6613], ["O", 0.9807, 0.9801, 0.9613], ["O", 0.9898, 0.2304, 0.6815], ["O", 0.3173, 0.6449, 0.7395], ["O", 0.6445, 0.3206, 0.9611], ["O", 0.7246, 0.4788, 0.8628], ["O", 0.2674, 0.4961, 0.6778], ["Nb", 0.0781, 0.8693, 0.8382], ["O", 0.1009, 0.2298, 0.877], ["O", 0.514, 0.4771, 0.9621], ["O", 0.1357, 0.8071, 0.9575], ["O", 0.2989, 0.1124, 0.6349], ["Nb", 0.6437, 0.1696, 0.6622], ["O", 0.3489, 0.8334, 0.6828], ["Zr", 0.975, 0.9207, 0.7765], ["O", 0.2029, 0.3697, 0.8308], ["Nb", 0.3487, 0.8085, 0.7229], ["O", 0.1362, 0.0826, 0.7554], ["O", 0.8908, 0.0302, 0.7941], ["O", 0.3439, 0.4266, 0.7837], ["Nb", 0.0086, 0.6673, 0.6636], ["O", 0.2595, 0.9027, 0.7384], ["Nb", 0.1527, 0.3239, 0.9224], ["Zr", 0.461, 0.5154, 0.6788], ["O", 0.0479, 0.5266, 0.9624], ["O", 0.8534, 0.1045, 0.8479], ["Nb", 0.0959, 0.3995, 0.6625], ["O", 0.167, 0.8046, 0.6366], ["O", 0.4835, 0.1196, 0.6814], ["O", 0.9584, 0.2886, 0.805], ["O", 0.8248, 0.8516, 0.9173], ["Nb", 0.861, 0.1907, 0.7735], ["Nb", 0.0209, 0.2897, 0.8456], ["Nb", 0.1878, 0.1112, 0.88], ["O", 0.1819, 0.5063, 0.9144], ["Nb", 0.972, 0.7957, 0.9318], ["O", 0.8078, 0.0366, 0.7438], ["Nb", 0.6807, 0.2017, 0.9335], ["Zr", 0.4273, 0.5363, 0.7497], ["O", 0.5363, 0.4656, 0.907], ["O", 0.7275, 0.7522, 0.8586], ["O", 0.1435, 0.3306, 0.632], ["O", 0.8046, 0.1717, 0.9626], ["O", 0.5196, 0.7271, 0.6881], ["O", 0.0238, 0.5077, 0.6383]]}, "definitions": "The barrier for holes is the channel's valence edge less the insulator's, and that for electrons is the insulator's conduction edge less the channel's. By our own rule, the glass's valence edge passes over one filled level for every 20 anions, which in oxides usually puts it 0.2 to 0.7 eV under the highest, and with nitrogen can put it further. Its conduction edge passes over up to as many empty levels that are spread over fewer than ten atoms.", "run_times": ["r²SCAN and HSE06 on the channel's crystal (4 atoms): 11 s on 16 vCPUs (Intel Xeon).", "melt, quench and vibrations of the glass with PET-MAD, 6 runs (97 atoms): 950 to 1,126 s each on 4 vCPUs (Intel Xeon).", "r²SCAN relaxation of the glass in the DFT code, 6 runs (97 atoms): 210 to 1,498 s each on 16 vCPUs (AMD EPYC, Intel Xeon).", "levels of the glass in the DFT code, once with HSE06 and twice with dielectric-dependent PBE0, 6 runs (97 atoms): 181 to 534 s each on 16 vCPUs (AMD EPYC, Intel Xeon).", "melt and quench of the insulator on the channel with PET-MAD, 10 runs (281 atoms): 799 to 6,387 s each on 16 vCPUs (AMD EPYC, Intel Xeon).", "r²SCAN relaxation of the stack in the DFT code, 10 runs (371 atoms): 450 to 1,411 s each on 16 vCPUs (AMD EPYC, Intel Xeon)."]}